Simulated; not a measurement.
{"material": "amorphous Hf₀.₆Si₀.₄O₁.₇₁N₀.₁₉ on 4H-SiC", "family": "amorphous insulators on GaN and silicon carbide", "design": {"channel": "4H-SiC", "host": "Hf", "guest": "Si", "share": 0.4, "nitrogen": 0.1}, "what": "band alignment of amorphous Hf₀.₆Si₀.₄O₁.₇₁N₀.₁₉ on 4H-SiC(0001)", "method": "The line-up is the mean of 10 stacks in r²SCAN, and the insulator's edges are the median of 6 vibrating cells in dielectric-dependent PBE0. All were quenched with the learned potential PET-MAD. The channel's edges are HSE06's, with spin–orbit coupling. The code is our DFT code, but for the channel's lattice and spin–orbit shift and the permittivity, which are VASP's. The interfaces are abrupt, with no interlayer. A stack has a gap if r²SCAN gives it over 0.3 eV at its one k-point. The others are averaged in, and the barriers are unsound if they are the majority. The optical permittivity is from r²SCAN in VASP.", "check_against_measurements": {"summary": "Barriers for holes were compared with 18 photoemission values from three groups, mostly of simple oxides on GaN. A change of insulator within one group's values was 0.63 eV off, against 1.03 eV for predicting no change, but among the metal oxides alone it was hardly better than predicting no change. Barriers for electrons failed the same check (1.6 eV off, no better than no change), and oxynitrides, the interface's own dipole and the other properties are unchecked.", "properties": {"barrier for holes": {"bar": "missed, with an error in a change of 0.63 eV, where 0.5 was allowed and predicting no change gives 1.03", "least_change_taken_as_resolved": "0.65 eV"}}, "failed": {"barrier for electrons": "an error in a change of 1.63 eV, against a bar of 0.50 and 1.60 for predicting no change"}}, "known_limit": "Against 12 measured cases on GaN and SiC, ten of this method's conduction edges were within about 0.8 eV, as often high as low. MgO's was about 3 eV too low, and that of an oxide of Al and Ti 1.5 eV too high. So a change in the barrier for electrons between insulators was no better than predicting none.", "caveats": ["By our own rule, a cell is partly crystallised if its cations' strongest Bragg peak is over half a perfect crystal's. Glassy ones have 0.15 to 0.4 of it, and some lie between.", "The hybrid's gaps of these glasses can miss those of real films by about 2 eV either way. Silica's is 9.9 eV against a measured 8.9 (Afanas'ev and Stesmans, 2000), and MgO's barriers on GaN are 2.3 eV for holes and 0.1 for electrons, against a measured 1.2 and 2.8 (Supardan and colleagues, 2019)."], "against_photoemission": "This very pair wasn't compared. In the check's HfO₂ on 4H-SiC, the insulator's conduction edge over the channel's valence edge is 0.23 eV above one group's measured value, and the barrier for holes is 0.57 eV above one group's measured value. Nitrogen moves the valence edge, and this design may miss by another amount.", "percent_of_stacks_with_a_gap": 100.0, "channel_gap_ev": 3.137, "values": {"electron_barrier_ev": 1.444, "hole_barrier_ev": 1.764, "insulator_gap_ev": 6.344, "density_g_cm3": 6.186, "optical_permittivity": 3.382}, "standard_errors_of_sampling": {"electron_barrier_ev": 0.169, "hole_barrier_ev": 0.183, "insulator_gap_ev": 0.122, "density_g_cm3": 0.087, "optical_permittivity": 0.048}, "partly_crystallised_but_counted_with_the_rest": {"stacks": "0 of 10", "cells_of_the_glass": "0 of 6"}, "definitions": "The barrier for holes is the channel's valence edge less the insulator's, and that for electrons is the insulator's conduction edge less the channel's. By our own rule, the glass's valence edge passes over one filled level for every 20 anions, which in oxides usually puts it 0.2 to 0.7 eV under the highest, and with nitrogen can put it further. Its conduction edge passes over up to as many empty levels that are spread over fewer than ten atoms.", "run_times": ["r²SCAN and HSE06 on the channel's crystal in our DFT code (8 atoms): 8 s on 16 vCPUs (Intel Xeon).", "melt, quench and vibrations of the glass with PET-MAD, 6 runs (102 atoms): 2,027 to 3,447 s each on 4 vCPUs (AMD EPYC).", "r²SCAN relaxation of the glass in our DFT code, 6 runs (102 atoms): 190 to 937 s each on 16 vCPUs (AMD EPYC, Intel Xeon).", "levels of the glass in our DFT code, once with HSE06 and twice with dielectric-dependent PBE0, 6 runs (102 atoms): 334 to 642 s each on 16 vCPUs (AMD EPYC).", "melt and quench of the insulator on the channel with PET-MAD, 10 runs (281 atoms): 1,062 to 3,410 s each on 16 vCPUs (AMD EPYC, Intel Xeon).", "r²SCAN relaxation of the stack in our DFT code, 10 runs (377 atoms): 217 to 727 s each on 16 vCPUs (AMD EPYC, Intel Xeon)."]}